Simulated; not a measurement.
{"formula": "Nb4SnGeB2", "space_group": "P-6m2", "property": "orbital make-up of the electronic states", "method": {"name": "r²SCAN, with Löwdin's projections of the states", "program": "our DFT code", "known_error": "In our tests on 61 crystals, our DFT code and VASP agreed within 0.05 eV on a centre and 1 point on a share nine times in ten, but another choice of orbitals often changes a share by 10 to 60% of itself, and typically moves a centre by 0.1 eV, or by 0.3 for an early metal's d and 0.7 for a metal's p."}, "notes": ["Our DFT code projects the states on free atoms' orbitals, made orthogonal by Löwdin's method, and our own script averages over energy, so counts and shares are approximate.", "A shell's centre is the mean energy of the middle 80% of its filled states, over all its element's atoms, and its marks are the means around their 10% and 90% points. Its count includes its share of the bonds, so a formally empty shell has one too.", "Energies are from the Fermi level, and states are counted down to −17 eV. A shell may have gaps between its marks, so its centre is a mean and needn't be a level. Weight in a distant band can pull a mark far out, and the centre too.", "Densities of states are of both spins, and are converged to about 5%, except beside narrow peaks and in dips. Those at the Fermi level are averaged over about 0.1 eV, so beside a steep edge they take in its tail.", "The rest of the states lies in shells that aren't named, such as most elements' outer s, or in no orbital, as between the atoms. Most metals' empty p shells aren't projected on, so their neighbours' counts and shares take in part of that weight.", "These states are calculated without spin–orbit coupling, which would split Sn 5p.", "The remaining notes are on the crystal's structure and ground state.", "r²SCAN puts grey tin, the reference for Sn, about 0.1 eV per atom too far below white tin, the metal (against the real difference in Mehl et al., arXiv:2010.07168). So a metal's formation energy can be about 0.1 eV too high for each Sn atom, as our fit to measured intermetallics also finds, with a wide scatter. That changes its energy above the hull only where elemental Sn is a competing phase."], "values": {"filled_shells": {"Nb 4d": {"electrons_per_atom": 4.2, "centre_eV": -2.71, "lower_mark_eV": -6.4, "upper_mark_eV": -0.6}, "Sn 5s": {"electrons_per_atom": 1.3, "centre_eV": -7.84, "lower_mark_eV": -10.3, "upper_mark_eV": -3.9}, "Sn 5p": {"electrons_per_atom": 2.6, "centre_eV": -3.35, "lower_mark_eV": -7.5, "upper_mark_eV": -1.5}, "Ge 4s": {"electrons_per_atom": 1.3, "centre_eV": -8.69, "lower_mark_eV": -10.4, "upper_mark_eV": -5.3}, "Ge 4p": {"electrons_per_atom": 2.7, "centre_eV": -2.84, "lower_mark_eV": -5.8, "upper_mark_eV": -0.9}, "B 2p": {"electrons_per_atom": 2.4, "centre_eV": -2.99, "lower_mark_eV": -4.7, "upper_mark_eV": -1.9}}, "states_at_the_fermi_level_per_eV_per_atom": 0.53, "mean_states_per_eV_per_atom_in_ranges_from_the_fermi_level": {"−1.5 to 0 eV": 0.39, "−0.3 to 0 eV": 0.5, "0 to 0.3 eV": 0.41, "0 to 1.5 eV": 0.47}, "shares_at_the_fermi_level_percent": {"Nb 4d": 79, "Ge 4p": 9, "Sn 5p": 5, "B 2p": 4, "the rest": 2}, "states_at_the_fermi_level_per_eV_per_atom_of_its_element": {"Nb 4d": 0.83, "Sn 5s": 0.014, "Sn 5p": 0.23, "Ge 4s": 0.006, "Ge 4p": 0.39, "B 2p": 0.076}}, "structure": {"cell": {"a": 3.306, "c": 13.245}, "sites": [["Nb", "2g", 0, 0, 0.3558], ["Nb", "2h", "1/3", "2/3", 0.1704], ["Sn", "1a", 0, 0, 0], ["Ge", "1d", "1/3", "2/3", 0.5], ["B", "2i", "2/3", "1/3", 0.2626]], "relaxed_in": "r²SCAN", "starting_structure": "a calculated one from the Open Quantum Materials Database"}, "ground_state": {"method": "r²SCAN", "program": "our DFT code", "energy_above_hull_meV_per_atom": 102, "magnetic_order": "none"}, "notes_on_the_results": {"notes": ["Within 1.5 eV of the Fermi level the density of states, per eV and atom and averaged over about 0.1 eV, is highest (0.58) at −0.05 eV. Within 1.5 eV of the Fermi level it is lowest (0.29) at −1.15 eV."]}, "run_times": {"this_property": ["Our DFT code, r²SCAN single point with density of states (8 atoms, 432 k-points, 2,645-point k-mesh for the density of states): 56 s on 4 vCPUs (AMD EPYC)."]}}